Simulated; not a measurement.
{"formula": "ZnGaAlF6", "space_group": "P312", "property": "relaxed structure and formation energy", "method": {"name": "r²SCAN", "program": "dft", "known_error": "On oxides and halides in our tests, it missed measured formation enthalpies by 0.07 eV per atom and volumes by 1% on average. Its competing phases and elements may have used any of our builds. Put on one zero, their energies agreed within 0.13 meV per atom in nine of ten, but about one magnetic run in fifty ended in another state."}, "notes": ["A learned potential took the relaxation's first steps, and DFT finished it. No distortion of lower symmetry was looked for, except any that an order of spins or orbitals brings, so the crystal may be unstable against one.", "The hull is built from a list of measured and predicted phases of these elements, in the same method. Most of those were relaxed by a learned potential and then loosely by DFT, which in a few left the potential's cell as it was.", "Our list of phases has no other structure of this formula, so none was compared.", "The gap of a halide in r²SCAN is typically 25 to 35% too narrow, by our tests."], "structure": {"cell": {"a": 5.162, "c": 5.583}, "sites": [["Zn", "1a", 0, 0, 0], ["Ga", "1d", "1/3", "2/3", 0.5], ["Al", "1e", "2/3", "1/3", 0], ["F", "6l", 0.3644, 0.0572, 0.8156]], "relaxed_in": "r²SCAN", "before_relaxation": {"source": "a calculated one from the Alexandria database", "space_group": "P312", "cell": {"a": 5.269, "c": 5.559}, "sites": [["Zn", "1a", 0, 0, 0], ["Ga", "1d", "1/3", "2/3", 0.5], ["Al", "1e", "2/3", "1/3", 0], ["F", "6l", 0.3659, 0.0599, 0.8123]]}}, "values": {"formation_energy_eV_per_atom": -2.895, "energy_above_hull_meV_per_atom": 118, "cohesive_energy_eV_per_atom": 4.36, "band_gap_eV": 4.73, "gap_is_direct": false, "least_direct_gap_eV": 4.91, "density_g_per_cm3": 3.56, "volume_Å3_per_atom": 14.32, "magnetic_order": "none", "dimensions_of_bonding": 3, "is_polar": false, "nearest_neighbours_Å": {"Al–F": 1.82, "Zn–F": 2.03, "Ga–F": 2.62}, "neighbours": {"Zn": "6 F at 2.03 Å [ZnF₆ octahedron, angles 73 to 97°]", "Ga": "6 F at 2.62 Å [GaF₆ octahedron, angles 80 to 104°]", "Al": "6 F at 1.82 Å [AlF₆ octahedron, angles 84 to 94°]", "F": "1 Al at 1.82 Å, 1 Zn at 2.03 Å (Al–F–Zn 101°) and 1 Ga at 2.62 Å"}, "shortest_distances_of_other_pairs_Å": {"Zn–Al": 2.98}, "lowest_mixture_of_other_formulas": [{"formula": "AlF3", "space_group": "R-3c", "share_of_atoms": 0.444, "formation_energy_eV_per_atom": -3.87, "structure_is_from": "the Materials Project"}, {"formula": "ZnF2", "space_group": "P4_2/mnm", "share_of_atoms": 0.333, "formation_energy_eV_per_atom": -2.591, "structure_is_from": "the Materials Project"}, {"formula": "GaF3", "space_group": "R-3c", "share_of_atoms": 0.148, "formation_energy_eV_per_atom": -2.903, "structure_is_from": "the Materials Project"}, {"formula": "Ga", "share_of_atoms": 0.074}], "energy_above_that_mixture_meV_per_atom": 118}, "notes_on_the_results": {"notes": ["Through its 6 F, Zn shares edges with 3 Al, and corners with 6 Ga. Through its 6 F, Ga shares corners with 6 Zn and 6 Al. Through its 6 F, Al shares edges with 3 Zn, and corners with 6 Ga.", "The formation energy is relative to hcp Zn, α-Ga, fcc Al and F₂ molecules.", "No moments survive from a start with parallel spins.", "The band gap is indirect, from a point near k = (0.33, 0.33, 0.19) to A. The least direct gap lies at A. Here k is in the reciprocal axes of the conventional cell."]}, "run_times": {"relaxation_and_ground_state": ["The learned potential PET-MAD, first guess at the structure, which DFT may not use (9 atoms): 13 s on 4 vCPUs (AMD EPYC).", "r²SCAN single point (9 atoms, 81 k-points, spin-polarised): 8 s on 4 vCPUs (AMD EPYC).", "r²SCAN relaxation (9 atoms, 81 k-points, 6 steps): 11 s on 4 vCPUs (AMD EPYC).", "r²SCAN relaxation (9 atoms, 7×7×7 k-mesh, 2 steps): 6 s on 16 vCPUs (AMD EPYC).", "r²SCAN single point with band energies, 3 runs (9 atoms, 81 k-points): from 6 s (bands at 15 k-points) to 11 s (bands at 67 k-points) on 4 vCPUs (AMD EPYC), summing to 24 s.", "Together these used 5.3 vCPU-minutes."]}}